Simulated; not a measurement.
{"formula": "Pr(HSeO3)(SeO3)", "space_group": "Pca2_1", "property": "relaxed structure and formation energy", "method": {"name": "r²SCAN+rVV10", "program": "our DFT code", "known_error": "On layered crystals in our tests, it missed measured formation enthalpies by 0.08 eV per atom and volumes by 1.9% on average. Its competing phases and elements may have used any of our builds. Put on one zero, their energies agreed within 0.13 meV per atom in nine of ten, but about one magnetic run in fifty ended in another state."}, "notes": ["A learned potential took the relaxation's first steps, and DFT finished it. No distortion of lower symmetry was looked for, except any that an order of spins or orbitals brings, so the crystal may be unstable against one.", "The hull is built from a list of measured and predicted phases of these elements, in the same method. Most of those were relaxed by a learned potential and then loosely by DFT, which in a few left the potential's cell as it was.", "A label such as Pr1 counts that element's sites, in the structure's order.", "Our list of phases has no other structure of this formula, so none was compared.", "Pr is calculated as trivalent, with its 4f electrons held in the core, so their moment and levels are left out. Its PAW file is pslibrary's, regenerated with an added f projector that was set by agreement with VASP.", "Holding 4f in the core leaves false steps in formation energy from one lanthanide to the next. In our tests against measurement, and relative to La₂O₃, the sesquioxides in plain r²SCAN are bound too weakly by 0.4 eV for each Pr, 0.25 for Nd and 0.1 for Sm, and too strongly by up to 0.1 for Tb to Er and 0.2 for Tm. Gd's and Lu's, with 4f in the valence, are 0.15 and 0.2 too weak on that scale. The steps are smaller in alloys. The energy above the hull mostly cancels these steps. A frozen 4f shell overstates the lanthanides' contraction. In our r²SCAN tests against measured cells, insulators' volumes were typically 2% too large with Pr or Nd and 1 to 2% too small with Dy to Tm, against 0.5% too large with Y, La or Lu. Pr's filled 4f level can really lie above the anions' bands, and narrow the gap greatly. Pr₂O₃'s measured optical gap is 3.9 eV (quoted by Boust et al., arXiv:2110.00400), while in our test HSE06 gave 5.3 with Pr's 4f shell frozen.", "The gap in r²SCAN+rVV10 is usually too narrow, unless a real 4f level lies inside it."], "values": {"formation_energy_eV_per_atom": -1.722, "energy_above_hull_meV_per_atom": 0, "band_gap_eV": 4.14, "gap_is_direct": true, "least_direct_gap_eV": 4.14, "density_g_per_cm3": 4.77, "volume_Å3_per_atom": 13.79, "magnetic_order_without_4f_moments": "none", "dimensions_of_bonding": 2, "is_polar": true, "nearest_neighbours_Å": {"H–O": 0.99, "Se–O": 1.67, "Pr–O": 2.47}, "neighbours": {"Pr1 and Pr2": "10 O at 2.47 to 2.68 Å", "H1 and H2": "1 O at 0.99 to 1.02 Å, facing 1 O at 1.51 to 1.66 Å (O–H···O 168 to 170°)", "Se1, Se2, Se3 and Se4": "3 O at 1.67 to 1.79 Å [SeO₃ trigonal pyramid]", "O1, O3, O5, O8, O10 and O12": "1 Se at 1.68 to 1.71 Å and 2 Pr at 2.47 to 2.68 Å", "O2": "1 H at 1.51 Å (bonded to another atom), 1 Se at 1.68 Å and 1 Pr at 2.66 Å", "O4 and O11": "1 Se at 1.73 to 1.74 Å and 3 Pr at 2.53 to 2.68 Å", "O6 and O7": "1 H at 0.99 to 1.02 Å and 1 Se at 1.78 to 1.79 Å", "O9": "1 Se at 1.67 Å and 1 Pr at 2.65 Å"}, "shortest_distances_of_other_pairs_Å": {"Pr–Pr": 3.95}, "lowest_mixture_of_other_formulas": [{"formula": "Pr2(SeO3)3", "space_group": "P2_1/c", "share_of_atoms": 0.7, "formation_energy_eV_per_atom": -2.047, "structure_is_from": "the Materials Project"}, {"formula": "H2SeO3", "space_group": "P2_12_12_1", "share_of_atoms": 0.3, "formation_energy_eV_per_atom": -0.918, "structure_is_from": "the Materials Project"}], "energy_above_that_mixture_meV_per_atom": -14}, "measured": ["Measured on Pr2(SeO3)3(H2SeO3) (phase not stated): formation enthalpy -3336.2 kJ/mol (single crystal, 298.15 K, solution calorimetry).", "Measured on Pr2(SeO3)3(H2SeO3) (phase not stated): formation enthalpy -3366.2 kJ/mol (298 K, solution calorimetry)."], "structure": {"cell": {"a": 8.403, "b": 7.057, "c": 18.607}, "sites": [["Pr", "4a", 0.051, 0.0785, 0], ["Pr", "4a", 0.1534, 0.5764, 0.0854], ["H", "4a", 0.0921, 0.2766, 0.8024], ["H", "4a", 0.1646, 0.2014, 0.2864], ["Se", "4a", 0.0974, 0.4302, 0.4433], ["Se", "4a", 0.1325, 0.5586, 0.7375], ["Se", "4a", 0.1699, 0.9154, 0.3461], ["Se", "4a", 0.1952, 0.0624, 0.6411], ["O", "4a", 0.0164, 0.1418, 0.6133], ["O", "4a", 0.0038, 0.1913, 0.8652], ["O", "4a", 0.0401, 0.73, 0.9726], ["O", "4a", 0.0742, 0.5971, 0.5105], ["O", "4a", 0.0872, 0.5282, 0.6503], ["O", "4a", 0.0796, 0.1178, 0.3057], ["O", "4a", 0.1714, 0.3191, 0.7638], ["O", "4a", 0.17, 0.2267, 0.113], ["O", "4a", 0.1803, 0.6311, 0.2255], ["O", "4a", 0.2072, 0.992, 0.4296], ["O", "4a", 0.2187, 0.9023, 0.5709], ["O", "4a", 0.2241, 0.356, 0.9733]], "relaxed_in": "r²SCAN+rVV10", "before_relaxation": {"source": "a calculated one from the Materials Project", "space_group": "Pca2_1", "cell": {"a": 8.419, "b": 7.082, "c": 18.884}, "sites": [["Pr", "4a", 0.0566, 0.0821, 0], ["Pr", "4a", 0.1578, 0.58, 0.086], ["H", "4a", 0.0912, 0.2732, 0.8014], ["H", "4a", 0.169, 0.2066, 0.2885], ["Se", "4a", 0.0914, 0.4303, 0.4449], ["Se", "4a", 0.1275, 0.556, 0.7368], ["Se", "4a", 0.1677, 0.9201, 0.3473], ["Se", "4a", 0.1903, 0.0637, 0.6399], ["O", "4a", 0.0068, 0.1361, 0.6159], ["O", "4a", 0.0082, 0.1849, 0.8643], ["O", "4a", 0.0382, 0.7348, 0.9771], ["O", "4a", 0.0704, 0.5954, 0.5122], ["O", "4a", 0.0817, 0.5271, 0.6504], ["O", "4a", 0.0829, 0.1278, 0.3096], ["O", "4a", 0.1683, 0.3167, 0.7625], ["O", "4a", 0.1814, 0.2315, 0.1086], ["O", "4a", 0.1857, 0.6304, 0.2245], ["O", "4a", 0.2039, 0.9877, 0.4312], ["O", "4a", 0.2119, 0.9033, 0.5706], ["O", "4a", 0.2246, 0.3621, 0.9699]]}}, "notes_on_the_results": {"notes": ["Through its 10 O, each Pr shares faces with 2 Pr, edges with 3 Pr and 3 Se, and corners with 4 Se. Through their 3 O, Se1 and Se4 each share edges with 2 Pr, and corners with 3 Pr. Through their 3 O, Se2 and Se3 each share an edge with 1 Pr, and a corner with 1 Pr.", "The strongest bonds, judged by their lengths, form layers, and the shortest contact between those is H–O at 1.51 Å. Between atoms other than H it is O–O at 2.52 Å.", "The formation energy is relative to double hcp Pr, H₂ molecules, trigonal Se and O₂ molecules.", "The relaxed crystal is itself among the listed phases, one from the Materials Project, and the Materials Project or the COD lists a sample in its space group.", "No moments survive from a start with parallel spins.", "The band gap is direct, at Γ."]}, "run_times": {"relaxation_and_ground_state": ["The learned potential PET-OMat, first guess at the structure, which DFT may not use (80 atoms): 23 s on 4 vCPUs (AMD EPYC).", "Our DFT code, r²SCAN+rVV10 single point (80 atoms, 8 k-points, spin-polarised): 23 s on 16 vCPUs (AMD EPYC).", "Our DFT code, r²SCAN+rVV10 relaxation, 2 runs (80 atoms): 77 s (8 k-points, 12 steps) and 94 s (40 k-points, 2 steps) on 16 vCPUs (Intel Xeon).", "Our DFT code, r²SCAN+rVV10 single point with band energies, 2 runs (80 atoms, 12 k-points): 23 s (bands at 5 k-points) and 54 s (bands at 36 k-points) on 16 vCPUs (AMD EPYC).", "Together these used 74 vCPU-minutes."]}}